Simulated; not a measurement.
{"formula": "Ba4Ag2Mn2O2(AsO3)(AsO4)3", "space_group": "P1", "property": "orbital make-up of the electronic states", "method": {"name": "r²SCAN+U (U = 1.7 eV on Mn), with Löwdin's projections of the states", "program": "our DFT code", "known_error": "In our tests on eleven compounds of Cr to Ni, VASP's U, which acts on other orbitals than our DFT code's, gave the d states 1 to 9 points more of the valence edge, in one made the lowest empty state another band's, and moved the d states' centre up by up to 0.4 eV and the anion's p down by up to 0.6 in the five where those were compared, while another choice of orbitals often changes a share by 10 to 60% of itself."}, "notes": ["Our DFT code projects the states on free atoms' orbitals, made orthogonal by Löwdin's method, and our own script averages over energy, so counts and shares are approximate.", "A shell's centre is the mean energy of the middle 80% of its filled states, over all its element's atoms, and its marks are the means around their 10% and 90% points. Its count includes its share of the bonds, so a formally empty shell has one too.", "What a shell has below the lowest energy that is counted, as in the 2s bands of N, O and F, is left out, so its count can be short.", "Energies are from the valence-band top, and states are counted down to −12 eV, or −17 for Ba 5p and As 4s. A shell may have gaps between its marks, so its centre is a mean and needn't be a level. Weight in a distant band can pull a mark far out, and the centre too.", "The U lowers the filled states of the shell that it acts on and raises the empty ones, so these figures depend on its size.", "The shares of the highest filled and the lowest empty state are means over any states that are degenerate with them. Those within 0.3 eV can differ, since a flatter band nearby can outweigh that state.", "The rest of the states lies in shells that aren't named, such as most elements' outer s, or in no orbital, as between the atoms. Most metals' empty p shells aren't projected on, so their neighbours' counts and shares take in part of that weight.", "The empty d shell of Ba is projected on for the shares, and not for the counts.", "The d shell of Ba is wide enough to take in part of the neighbours' states, so its weight in the filled states can be too high.", "These states are calculated without spin–orbit coupling, which would split Ba 5p.", "The remaining notes are on the crystal's structure and ground state.", "In our tests on oxides, the gap in r²SCAN with a U missed measured ones by 0.5 eV on average, and was about as often too wide as too narrow.", "r²SCAN+U can choose the wrong magnetic order, or give one to a crystal that really has none."], "caution": "The crystal's structure or ground state is in some doubt; see the notes after the results.", "structure": {"cell": {"a": 5.875, "b": 8.748, "c": 9.558, "alpha": 63.96, "beta": 90.03, "gamma": 90.14}, "sites": [["Ag", "1a", 0, 0, 0], ["Ag", "1a", 0.5252, 0.6663, 1.0021], ["Ba", "1a", 0.5455, 0.0705, 0.7359], ["Ba", "1a", 0.5332, 0.6147, 0.594], ["Ba", "1a", 0.9908, 0.0513, 0.3957], ["Ba", "1a", 1.0261, 0.5991, 0.2656], ["Mn", "1a", 0.2552, 0.3377, -0.002], ["Mn", "1a", 0.7586, 0.338, 0.9987], ["As", "1a", 0.0244, 0.7475, 0.8083], ["As", "1a", 0.5035, 0.3182, 0.3269], ["As", "1a", 0.4904, 0.9301, 0.1928], ["As", "1a", 1.0175, 0.3401, 0.679], ["O", "1a", -0.0925, 0.7892, 0.9587], ["O", "1a", 0.2558, 0.2934, 0.7916], ["O", "1a", 0.2667, 0.3639, 0.2125], ["O", "1a", 0.2803, 0.8548, 0.3254], ["O", "1a", 0.503, 0.1088, 0.4493], ["O", "1a", 0.5062, 0.48, 0.914], ["O", "1a", 0.4976, 0.4396, 0.4236], ["O", "1a", 0.5069, 0.1489, 0.1005], ["O", "1a", 0.4202, 0.8771, 0.0464], ["O", "1a", 0.7373, 0.8475, 0.2834], ["O", "1a", 0.7448, 0.3657, 0.2162], ["O", "1a", 0.774, 0.303, 0.7883], ["O", "1a", 0.7961, 0.8121, 0.6808], ["O", "1a", 1.004, 0.5192, 0.9073], ["O", "1a", 1.0068, 0.1923, 0.0808], ["O", "1a", 1.0189, 0.5482, 0.5555], ["O", "1a", 1.002, 0.2113, 0.5897]], "relaxed_in": "r²SCAN+U (U = 1.7 eV on Mn)", "starting_structure": "a calculated one from the Materials Project"}, "values": {"filled_shells": {"Ag 4d": {"electrons_per_atom": 9.8, "centre_eV": -2.62, "lower_mark_eV": -4.5, "upper_mark_eV": -1.2}, "Ba 5p": {"electrons_per_atom": 5.9, "centre_eV": -11.67, "lower_mark_eV": -11.9, "upper_mark_eV": -10.7}, "Mn 3d": {"electrons_per_atom": 4.9, "centre_eV": -3.89, "lower_mark_eV": -6.2, "upper_mark_eV": -1.2}, "As 4s": {"electrons_per_atom": 0.7, "centre_eV": -8.85, "lower_mark_eV": -10.0, "upper_mark_eV": -3.1}, "As 4p": {"electrons_per_atom": 1.4, "centre_eV": -5.28, "lower_mark_eV": -6.5, "upper_mark_eV": -2.3}, "O 2p": {"electrons_per_atom": 5.1, "centre_eV": -3.51, "lower_mark_eV": -6.7, "upper_mark_eV": -1.6}}, "shares_within_0.3_eV_of_the_valence_band_top_percent": {"O 2p": 48, "Ag 4d": 28, "Mn 3d": 6, "As 4p": 5, "As 4s": 4, "Ba 5d": 2, "the rest": 7}, "shares_within_0.3_eV_of_the_conduction_band_bottom_percent": {"Mn 3d": 52, "O 2p": 33, "As 4p": 2, "Ba 5d": 2, "Ag 4d": 1, "As 4s": 1, "the rest": 10}, "shares_of_the_highest_filled_state_percent": {"O 2p": 47, "Ag 4d": 26, "Mn 3d": 7, "As 4p": 5, "As 4s": 4, "Ba 5d": 2, "the rest": 8}, "shares_of_the_lowest_empty_state_percent": {"Mn 3d": 51, "O 2p": 32, "Ba 5d": 3, "As 4p": 2, "Ag 4d": 1, "As 4s": 1, "the rest": 11}, "other_spins_edge_below_the_valence_band_top_eV": 0.2, "other_spins_edge_above_the_conduction_band_bottom_eV": 1.44, "top_and_bottom_have_opposite_spins": false}, "ground_state": {"method": "r²SCAN+U", "program": "our DFT code", "energy_above_hull_meV_per_atom": 47, "magnetic_order": "ferromagnetic", "kind_of_order_is_decided_in_this_method": false}, "notes_on_the_results": {"notes": ["The highest energy at which Ba 5p holds most of the states is −11.42 eV, and the next band begins 1.70 eV above that.", "The remaining notes are on the crystal's structure and ground state.", "The crystal's relaxation moved far from the starting structure.", "The magnetic order is undecided, since the lowest states are too close to rank with confidence.", "The gap depends on the order: in r²SCAN+U and on the same k-points, another state, with opposed spins and no net moment, has a gap that is 0.07 eV wider.", "The electrons with a U may settle in several states, and this is the lowest that a search found in this cell."]}, "run_times": {"this_property": ["Our DFT code, r²SCAN+U single point with density of states, 2 runs (29 atoms, 60 k-points, 490-point k-mesh for the density of states, spin-polarised): 9.1 to 10 min each on 16 vCPUs (AMD EPYC).", "Of these, the runs added for the analysis of the shells (methods run: r²SCAN+U) used 2.8 vCPU-hours.", "Of these, the runs added for the analysis of the band edges (methods run: r²SCAN+U) used 2.4 vCPU-hours.", "A calculation may also rest on runs that weren't added for it."]}}